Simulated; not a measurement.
{"title": "Selective deposition: the packing of a layer of BuSH [butanethiol] on α-cristobalite SiO₂(101) with 4.9 NH₂ per nm²", "series": [{"series": "Selective deposition: a layer of BuSH [butanethiol] on each surface", "what_changes": "the surface"}, {"series": "Selective deposition: a layer of each inhibitor on α-cristobalite SiO₂(101) with 4.9 NH₂ per nm²", "what_changes": "the inhibitor"}], "layer": "a layer of C₄H₉S from BuSH, held by S–Si bonds, in place of some of the face's NH₂", "equation": "BuSH + NH₂* → C₄H₉S* + NH₃", "notation": "A star marks what is bound to the surface.", "method": {"slab": "The slab was cut from the bulk crystal, with two sheets of tetrahedra. Its lowest layers are held at the bulk's places, and their cut bonds are capped with H. Its top was annealed with the learned potential PET-MAD-S 1.6, and r²SCAN+rVV10 then chose among several forms. For this record DFT relaxed all but the 40 held atoms of the slab's 120 (Si₃₂N₈H₂₄O₅₆), in a periodic cell of 12.86 by 12.86 Å at 99° (1.63 nm²) that is 30 Å high.", "dft": "Plane-wave PAW DFT, with a cutoff of 540 eV (around which the plane waves fade out), the Γ point alone, Gaussian smearing of 0.01 eV and a dipole correction. Each gas is one molecule in a box, at the same cutoff. Structures were converged on r²SCAN+rVV10's own forces, nearly always to 0.04 eV/Å, and to 0.1 unless a doubt says otherwise, by our optimiser, in which a learned potential only chooses the next point. Each energy is then a single point with a search for lower electronic states, magnetic ones included. The values in HSE06-D3(BJ), optB88-vdW, rev-vdW-DF2 and ωB97M-V are such single points on r²SCAN+rVV10's structures, and not those methods' own minima or saddles.", "form": "Its form is the product of a first reaction on the clean face: condensation of its S–H with the face's N–H group.", "search": "Molecules were added one at a time, from 621 starts in all, which the potential PET-MAD (PET-MAD-S 1.6, learned from r²SCAN without spin), with D3(BJ) added, relaxed and ranked. In that search each took the lowest site that was left, and the earlier ones kept theirs, though DFT may have preferred other sites at each coverage. The best were also annealed from 450 K with a second learned potential. At each listed coverage DFT took a few steps from the best few of each search, and relaxed the lowest. A lower packing may exist."}, "known_errors": ["This method's transition states missed our check against measurements: r²SCAN+rVV10 put 18 of 19, mostly of small molecules on silicon and metals, lower against the gas than experiments do, and was off by 0.38 eV on average (76% of their mean size, or 3.7 decades in a rate at 250 °C), and rev-vdW-DF2 by 0.30 eV (59%). A second check judged r²SCAN+rVV10's mean errors by pass marks that we fixed beforehand. Its measurements are mostly of small molecules, and its desorptions mostly of weakly bound ones, near 200 K. The 55 free-energy barriers to desorption from metals were 22% off, mostly too high, which passes, but is no better than guessing one value for all (rev-vdW-DF2 was 30% off, mostly too low, and misses). Without Au and Ag r²SCAN+rVV10's error is 32%, which would miss. The 31 on bare oxides and graphite were 18% off, which passes (rev-vdW-DF2 was 29% off, and misses). The 20 prefactors of desorption were 1.5 decades off, mostly too high, which only just passes, but is no better than guessing one value for all. The 16 free-energy barriers to a first reaction on metals were 26% off, mostly too low, which misses (rev-vdW-DF2 was 26% off, mostly too low, and misses). The 14 free-energy barriers to a layer's decomposition on metals were 51% off, mostly too high, which misses, and is no better than guessing one value for all (rev-vdW-DF2 was 50% off, and misses). The worst was four times too high, in a perfect layer that left its fragments no free site, and 3 more layers gave no value. The 10 chances that a precursor reacts at a collision were 4.2 decades off, too high in 8, which misses, and is no better than guessing one value for all (rev-vdW-DF2 was 4.0 decades off, too high in 8, and misses). About half of those references are our estimates from the dose that saturates a face, whereas the calculation is for its best site. The 12 chances that H₂ or CH₄ reacts at a collision with a metal were 1.6 decades off, too high in 12, which passes (rev-vdW-DF2 was 1.0 decades off, too high in 10, and passes). The 43 full layers' densities were 27% off, which misses. On metals the outcome was right for 42 of 43 molecules that react on heating, and 18 of 27 that leave whole, which misses. Another 5 of its slowest cases hadn't ended. No rate was checked for a precursor of Mo, Ru or Hf, on a native oxide, or for any precursor on a layer.", "Of 30 random early layers that were searched again, twice as hard and from another seed, 28 (nine on conductors) were compared in r²SCAN+rVV10, as the other two had since been given another form. The full layer's count changed in 10 (36%), by one molecule in seven and by two in three, so its density is rough. At the same coverage the mean energy of adding moved by 0.05 eV on average (4% of its mean size), either way. The first molecule's moved by over 0.1 eV in five, and by 0.69 eV (32%) at most.", "Its top sheet keeps the crystal's tilts. In r²SCAN+rVV10 another pattern of tilts is lower, by 9 meV for each NH₂.", "Every molecule takes one form, that of the first on the clean face, and counts only if it lies about as close to the face as that. Later reactions, such as further bonds to the face or cross-links, are left out, as are the barriers to adding each molecule. The cell holds a whole number of molecules, so the density comes in steps of 0.61 per nm². A real layer has disorder and gaps that so small a cell can't show.", "Energies are electronic ones, extrapolated to no smearing, with no zero-point, thermal or entropy terms and no spin–orbit coupling. They hold for this slab and coverage, and the slab's size wasn't varied for this case.", "These are calculated steps on ideal slabs, and no forecast of whether or where a film grows, even where the methods agree. A rule that we built on such steps called 22 of 50 published cases of selective deposition rightly (44%), where always saying “no selectivity” gets 25.", "The aminated cristobalite slab isn't in its lowest form. The values here count from the slab as it was prepared, unless they say otherwise. We didn't test whether a state has taken a lower form."], "coverages": {"about": "An energy of adding is the equation's, for each molecule that was added since the row before, and is negative where that is favourable. Heights are those of each molecule's top atom above the clean face's four highest heavy atoms. The hidden share and the widest opening (a circle's diameter) are of the molecules' van der Waals spheres, seen from straight above. The spacing is the mean distance to the nearest molecule's foot. Charges are Bader's, for each molecule's largest fragment. All but the energies are r²SCAN+rVV10's.", "in_order": [{"molecules": 0, "per_nm2": 0.0, "protons_on_the_face": {"N–H": 16}, "dipole_e_Å": 1.29, "levels_from_the_vacuum_eV": {"highest_filled": -5.94, "lowest_empty": -0.5}}, {"molecules": 1, "per_nm2": 0.6, "energy_of_adding_eV": {"r²SCAN+rVV10": -0.2, "rev-vdW-DF2": -0.19, "optB88-vdW": -0.32, "HSE06-D3(BJ)": -0.3, "ωB97M-V": -0.21}, "bonds_to_the_face": {"S–Si": {"for_each_molecule": 1.0, "mean_Å": 2.13}}, "heights_Å": [3.0], "spacing_Å": 12.9, "hidden_share": 0.21, "widest_opening_Å": 10.5, "charge_e": -0.72, "protons_on_the_face": {"N–H": 14}, "dipole_e_Å": 1.08, "levels_from_the_vacuum_eV": {"highest_filled": -5.67, "lowest_empty": -0.55}}, {"molecules": 2, "per_nm2": 1.2, "bonds_to_the_face": {"S–Si": {"for_each_molecule": 1.0, "mean_Å": 2.12}}, "heights_Å": [3.0, 3.4], "spacing_Å": 4.9, "hidden_share": 0.41, "widest_opening_Å": 7.1, "charge_e": -0.72, "protons_on_the_face": {"N–H": 12}, "dipole_e_Å": 0.91, "levels_from_the_vacuum_eV": {"highest_filled": -5.7, "lowest_empty": -0.58}}, {"molecules": 3, "per_nm2": 1.8, "bonds_to_the_face": {"S–Si": {"for_each_molecule": 1.0, "mean_Å": 2.12}}, "heights_Å": [3.0, 3.4, 3.5], "spacing_Å": 4.8, "hidden_share": 0.6, "widest_opening_Å": 4.2, "charge_e": -0.71, "protons_on_the_face": {"N–H": 10}, "dipole_e_Å": 0.7, "levels_from_the_vacuum_eV": {"highest_filled": -5.88, "lowest_empty": -0.64}}, {"molecules": 4, "per_nm2": 2.5, "bonds_to_the_face": {"S–Si": {"for_each_molecule": 1.0, "mean_Å": 2.11}}, "heights_Å": [3.0, 3.4, 3.6, 5.6], "spacing_Å": 4.1, "hidden_share": 0.73, "widest_opening_Å": 2.6, "charge_e": -0.71, "protons_on_the_face": {"N–H": 8}, "dipole_e_Å": 0.63, "levels_from_the_vacuum_eV": {"highest_filled": -5.65, "lowest_empty": -0.64}}, {"molecules": 5, "per_nm2": 3.1, "bonds_to_the_face": {"S–Si": {"for_each_molecule": 1.0, "mean_Å": 2.11}}, "heights_Å": [3.6, 3.6, 5.0, 5.2, 5.2], "spacing_Å": 4.1, "hidden_share": 0.8, "widest_opening_Å": 3.7, "charge_e": -0.71, "protons_on_the_face": {"N–H": 6}, "dipole_e_Å": 0.6, "levels_from_the_vacuum_eV": {"highest_filled": -5.54, "lowest_empty": -0.64}}, {"molecules": 6, "per_nm2": 3.7, "bonds_to_the_face": {"S–Si": {"for_each_molecule": 1.0, "mean_Å": 2.11}}, "heights_Å": [3.4, 3.9, 4.8, 5.0, 5.2, 5.3], "spacing_Å": 3.7, "hidden_share": 0.93, "widest_opening_Å": 1.5, "charge_e": -0.71, "protons_on_the_face": {"N–H": 4}, "dipole_e_Å": 0.62, "levels_from_the_vacuum_eV": {"highest_filled": -5.48, "lowest_empty": -0.57}}, {"molecules": 7, "per_nm2": 4.3, "bonds_to_the_face": {"S–Si": {"for_each_molecule": 1.0, "mean_Å": 2.11}}, "heights_Å": [3.7, 4.9, 5.1, 5.1, 5.2, 5.2, 5.3], "spacing_Å": 3.6, "hidden_share": 0.97, "widest_opening_Å": 0.9, "charge_e": -0.71, "protons_on_the_face": {"N–H": 2}, "dipole_e_Å": 0.57, "levels_from_the_vacuum_eV": {"highest_filled": -5.5, "lowest_empty": -0.55}}, {"molecules": 8, "per_nm2": 4.9, "is": "the full layer", "bonds_to_the_face": {"S–Si": {"for_each_molecule": 1.0, "mean_Å": 2.11}}, "heights_Å": [5.1, 5.1, 5.1, 5.1, 5.1, 5.2, 5.2, 5.3], "spacing_Å": 3.6, "hidden_share": 1.0, "widest_opening_Å": 0.5, "charge_e": -0.71, "dipole_e_Å": 0.51, "levels_from_the_vacuum_eV": {"highest_filled": -5.48, "lowest_empty": -0.5}}]}, "full_layer": {"criterion": "By our own criterion the layer is full once further molecules would each gain over 0.5 eV less than the first, on average. That is the least limit that we use.", "molecules": 8, "per_nm2": 4.9, "beyond": "The search saw no open site left of the sort that this form needs.", "count_by_each_method_among_the_listed_coverages": {"r²SCAN+rVV10": 8, "rev-vdW-DF2": 8, "optB88-vdW": 8, "HSE06-D3(BJ)": 8, "ωB97M-V": 8}}, "values": [{"quantity": "the energy of adding the first molecule", "eV": {"r²SCAN+rVV10": -0.2, "rev-vdW-DF2": -0.19, "optB88-vdW": -0.32, "HSE06-D3(BJ)": -0.3, "ωB97M-V": -0.21}, "agreement": "The slab's 5 methods with dispersion agree on the sign, and span 0.13 eV, or 65% of r²SCAN+rVV10's value."}, {"quantity": "the mean energy of adding a molecule, up to the full layer", "eV": {"r²SCAN+rVV10": -0.21, "rev-vdW-DF2": -0.22, "optB88-vdW": -0.37, "HSE06-D3(BJ)": -0.32, "ωB97M-V": -0.26}, "agreement": "The slab's 5 methods with dispersion agree on the sign, and span 0.16 eV, or 76% of r²SCAN+rVV10's value."}], "structure": {"about": "The full layer as r²SCAN+rVV10 relaxed it, in Å, without the hydrogens on carbon. The vacuum lies along +z.", "cell_in_the_plane": [[12.86, 0.0], [-2.05, 12.69]], "molecules": ["C 6.71 5.52 18.75; C 6.05 5.30 17.39; C 5.82 6.61 16.65; C 5.31 6.35 15.23; S 5.05 7.97 14.39", "C 14.32 -0.92 18.71; C 13.68 -1.14 17.35; C 13.39 0.17 16.63; C 12.82 -0.05 15.24; S 12.58 1.58 14.41", "C 3.19 8.84 18.74; C 2.43 8.58 17.45; C 2.23 9.86 16.64; C 1.62 9.57 15.28; S 1.38 11.16 14.38", "C 7.90 10.27 18.85; C 7.94 10.94 17.49; C 6.57 10.96 16.82; C 6.62 11.60 15.44; S 4.91 11.65 14.78", "C 11.47 6.89 18.84; C 11.50 7.73 17.57; C 10.18 7.69 16.82; C 10.27 8.39 15.47; S 8.57 8.45 14.76", "C 6.24 0.76 18.86; C 6.26 1.45 17.51; C 4.89 1.49 16.85; C 4.96 2.09 15.45; S 3.25 2.14 14.79", "C 1.17 3.44 18.79; C 0.89 3.73 17.32; C 1.44 5.08 16.89; C 1.34 5.36 15.40; S -0.42 5.33 14.84", "C 10.26 2.37 18.86; C 9.89 2.15 17.40; C 9.53 3.44 16.68; C 9.13 3.18 15.24; S 8.84 4.80 14.39"], "atoms_of_the_face_that_they_are_bonded_to": "Si 5.05 7.37 12.36; Si 1.34 10.54 12.36; Si 8.79 4.20 12.37; Si 12.52 1.01 12.38; Si 5.22 12.36 12.83; Si 3.56 2.84 12.83; Si 8.95 9.18 12.82; Si -0.18 6.01 12.86"}, "notes_on_the_results": {"doubts": ["By r²SCAN+rVV10 this form wouldn't be taken up in 100 s at 100 Pa and then stay for a second, between 100 and 300 °C, so the layer may not form."]}, "run_times": ["search for a layer's packing with the learned potential PET-MAD and D3(BJ), 9 runs (134 to 246 atoms): 1 to 809 s each on 32 vCPUs (AMD EPYC, Intel Xeon).", "r²SCAN+rVV10 relaxation, with the learned potential PET-MAD choosing the steps, 3 runs (120 to 197 atoms): 32 to 61 s each on 16 vCPUs (AMD EPYC).", "r²SCAN+rVV10 single point, with a search for lower electronic states, 11 runs (120 to 208 atoms): 55 to 267 s each on 16 vCPUs (AMD EPYC, Intel Xeon).", "anneals by molecular dynamics, and relaxations with a learned potential, and not DFT, 8 runs (131 to 208 atoms): 72 to 175 s each on one shared H100.", "r²SCAN+rVV10 start of a relaxation, with the learned potential PET-MAD choosing the steps, 40 runs (131 to 208 atoms): 31 to 214 s each on 16 vCPUs (AMD EPYC, Intel Xeon).", "r²SCAN+rVV10 relaxation of a molecule in the DFT code, with the learned potential PET-MAD choosing the steps, 2 runs (4 to 15 atoms): 24 to 44 s each on 8 vCPUs (AMD EPYC, Intel Xeon).", "r²SCAN+rVV10 single point of a molecule in the DFT code, with a search for lower electronic states, 2 runs (4 to 15 atoms): 12 to 27 s each on 8 vCPUs (AMD EPYC).", "search for a layer's weakest molecule with the learned potential PET-MAD and D3(BJ) (232 atoms): 101 s on 16 vCPUs (AMD EPYC).", "rev-vdW-DF2 single point, with a search for lower electronic states, 10 runs (120 to 208 atoms): 49 to 165 s each on 16 vCPUs (AMD EPYC, Intel Xeon).", "optB88-vdW single point, with a search for lower electronic states, 10 runs (120 to 208 atoms): 38 to 226 s each on 16 vCPUs (AMD EPYC, Intel Xeon).", "HSE06-D3(BJ) single point, with a search for lower electronic states, 10 runs (120 to 208 atoms): 193 to 868 s each on 16 vCPUs (AMD EPYC, Intel Xeon).", "ωB97M-V single point, with a search for lower electronic states, 10 runs (120 to 208 atoms): 499 to 4,170 s each on 16 vCPUs (AMD EPYC, Intel Xeon).", "rev-vdW-DF2 single point of a molecule in the DFT code, with a search for lower electronic states, 2 runs (4 to 15 atoms): 14 to 24 s each on 8 vCPUs (AMD EPYC).", "optB88-vdW single point of a molecule in the DFT code, with a search for lower electronic states, 2 runs (4 to 15 atoms): 15 to 21 s each on 8 vCPUs (AMD EPYC).", "HSE06-D3(BJ) single point of a molecule in the DFT code, with a search for lower electronic states, 2 runs (4 to 15 atoms): 15 to 27 s each on 8 vCPUs (AMD EPYC).", "ωB97M-V single point of a molecule in the DFT code, with a search for lower electronic states, 2 runs (4 to 15 atoms): 39 to 72 s each on 8 vCPUs (AMD EPYC)."]}